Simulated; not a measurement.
{"formula": "Y3AlSe6", "space_group": "Cmc2_1", "property": "orbital make-up of the electronic states", "method": {"name": "r²SCAN+rVV10, with Löwdin's projections of the states", "program": "our DFT code", "known_error": "In our tests on 61 crystals, our DFT code and VASP agreed within 0.05 eV on a centre and 1 point on a share nine times in ten, but another choice of orbitals often changes a share by 10 to 60% of itself, and typically moves a centre by 0.1 eV, or by 0.3 for an early metal's d and 0.7 for a metal's p."}, "notes": ["Our DFT code projects the states on free atoms' orbitals, made orthogonal by Löwdin's method, and our own script averages over energy, so counts and shares are approximate.", "A shell's centre is the mean energy of the middle 80% of its filled states, over all its element's atoms, and its marks are the means around their 10% and 90% points. Its count includes its share of the bonds, so a formally empty shell has one too.", "Energies are from the valence-band top, and states are counted down to −17 eV. A shell may have gaps between its marks, so its centre is a mean and needn't be a level. Weight in a distant band can pull a mark far out, and the centre too.", "The shares of the highest filled and the lowest empty state are means over any states that are degenerate with them. Those within 0.3 eV can differ, since a flatter band nearby can outweigh that state.", "The rest of the states lies in shells that aren't named, such as most elements' outer s, or in no orbital, as between the atoms. Most metals' empty p shells aren't projected on, so their neighbours' counts and shares take in part of that weight.", "The d shell of Y is wide enough to take in part of the neighbours' states, so its weight in the filled states can be too high.", "These states are calculated without spin–orbit coupling, which would split Se 4p.", "The remaining notes are on the crystal's structure and ground state.", "The gap in r²SCAN+rVV10 is typically 20 to 30% too narrow, by our tests."], "structure": {"cell": {"a": 11.152, "b": 13.795, "c": 6.698}, "sites": [["Y", "4a", 0, 0.0969, 0], ["Y", "8b", 0.183, 0.4014, 0.0986], ["Al", "4a", 0, 0.2973, 0.6368], ["Se", "4a", 0, 0.2813, 0.2836], ["Se", "4a", 0, 0.4585, 0.7785], ["Se", "8b", 0.1633, 0.0344, 0.2978], ["Se", "8b", 0.1668, 0.2321, 0.813]], "relaxed_in": "r²SCAN+rVV10", "starting_structure": "a calculated one from the Alexandria database"}, "values": {"filled_shells": {"Y 4d": {"electrons_per_atom": 1.7, "centre_eV": null, "lower_mark_eV": null, "upper_mark_eV": -0.7}, "Al 3p": {"electrons_per_atom": 1.7, "centre_eV": null, "lower_mark_eV": null, "upper_mark_eV": -1.7}, "Se 4p": {"electrons_per_atom": 4.7, "centre_eV": -2.06, "lower_mark_eV": -3.9, "upper_mark_eV": -0.6}}, "shares_within_0.3_eV_of_the_valence_band_top_percent": {"Se 4p": 87, "Y 4d": 10, "the rest": 2}, "shares_within_0.3_eV_of_the_conduction_band_bottom_percent": {"Y 4d": 76, "Se 4p": 7, "Al 3p": 4, "the rest": 13}, "shares_of_the_highest_filled_state_percent": {"Se 4p": 94, "Y 4d": 4, "the rest": 2}, "shares_of_the_lowest_empty_state_percent": {"Y 4d": 81, "Se 4p": 5, "Al 3p": 3, "the rest": 11}}, "ground_state": {"method": "r²SCAN+rVV10", "program": "our DFT code", "energy_above_hull_meV_per_atom": 2, "magnetic_order": "none"}, "notes_on_the_results": {"notes": ["Part of Y 4d lies far down, among the s bands, which pull its lower mark down to −10.8 eV, and can pull its centre too, which comes out at −2.92 eV, so neither is given as a value.", "Part of Al 3p lies far down, among the s bands, which pull its lower mark down to −12.4 eV, and can pull its centre too, which comes out at −5.91 eV, so neither is given as a value."]}, "run_times": {"this_property": ["Our DFT code, r²SCAN+rVV10 single point with density of states (20 atoms, 36 k-points, 441-point k-mesh for the density of states): 85 s on 16 vCPUs (AMD EPYC)."]}}